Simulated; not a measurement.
{"formula": "Ag2PbNpBr8", "space_group": "P-1", "property": "relaxed structure and formation energy", "method": {"name": "r²SCAN+U (U = 1 eV on Np)", "program": "dft", "known_error": "On 18 oxides and halides of Np and Pu in our tests, each left out of the fit of its elements' energies, it missed measured formation enthalpies by 0.04 eV per atom on average, but, partly against estimated enthalpies, it put some halides 0.05 to 0.27 too low."}, "notes": ["A learned potential took the relaxation's first steps, and DFT finished it. No distortion of lower symmetry was looked for, except any that an order of spins or orbitals brings, so the crystal may be unstable against one.", "The values with spin–orbit coupling rest on a further run, with no atom moved and the spins started along c. All the others leave it out. Without spin–orbit coupling, the formation energy of a compound of Pb or Bi is probably too low.", "The hull is built from a list of measured and predicted phases of these elements, in the same method. Most of those were relaxed by a learned potential and then loosely by DFT, which in a few left the potential's cell as it was.", "The energies of the metals with a U, and of O₂, F₂ and Cl₂, each have a shift that is fitted to measured formation enthalpies.", "In our tests on halides, partly against estimated enthalpies, the method favoured trivalent Np too much, by up to 0.25 eV per atom, which bears on the energy above the hull.", "A label such as Br1 counts that element's sites, in the structure's order.", "Our list of phases has no other structure of this formula, so none was compared.", "The moments on neptunium are the spins alone, without the orbital moment, which opposes the spin and is usually as large or larger. The real moments on neptunium, and their order, may be quite different, or they may vanish.", "Neptunium has no stable isotope, so this crystal is radioactive.", "The formation energy isn't corrected for spin–orbit coupling.", "In our tests on NpO₂ and PuO₂, the gap in r²SCAN+U was 0.9 to 1.4 eV too narrow (against the measured gaps in McCleskey et al., J. Appl. Phys. 113, 013515, 2013).", "r²SCAN+U can choose the wrong magnetic order, or give one to a crystal that really has none."], "caution": "Some of these results are doubtful; see the notes after them.", "structure": {"cell": {"a": 6.961, "b": 7.084, "c": 8.834, "alpha": 72.17, "beta": 89.56, "gamma": 78.56}, "sites": [["Ag", "2i", 0.4839, 0.3231, 0.1862], ["Pb", "1a", 0, 0, 0], ["Np", "1b", 0, 0, 0.5], ["Br", "2i", 0.0896, 0.2615, 0.2062], ["Br", "2i", 0.1278, 0.2235, 0.6728], ["Br", "2i", 0.3694, 0.7632, 0.5216], ["Br", "2i", 0.405, 0.745, 0.0808]], "relaxed_in": "r²SCAN+U (U = 1 eV on Np)", "before_relaxation": {"source": "a calculated one from the Alexandria database", "space_group": "P-1", "cell": {"a": 7.076, "b": 7.342, "c": 8.886, "alpha": 73.47, "beta": 89.8, "gamma": 78.27}, "sites": [["Ag", "2i", 0.4722, 0.3411, 0.1856], ["Pb", "1a", 0, 0, 0], ["Np", "1b", 0, 0, 0.5], ["Br", "2i", 0.0997, 0.2442, 0.2137], ["Br", "2i", 0.1264, 0.2129, 0.6777], ["Br", "2i", 0.3617, 0.7623, 0.5269], ["Br", "2i", 0.3988, 0.7426, 0.0746]]}}, "values": {"formation_energy_eV_per_atom": -1.079, "energy_above_hull_meV_per_atom": 18, "band_gap_eV": 0.94, "gap_is_direct": false, "least_direct_gap_eV": 0.97, "density_g_per_cm3": 5.32, "volume_Å3_per_atom": 33.82, "magnetic_order": "ferromagnetic", "kind_of_order_is_decided_in_this_method": false, "net_moment_μB_per_formula_unit": 3.0, "band_gap_with_spin_orbit_eV": 0.94, "dimensions_of_bonding": 3, "is_polar": false, "nearest_neighbours_Å": {"Ag–Br": 2.63, "Np–Br": 2.75, "Pb–Br": 2.99}, "neighbours": {"Ag": "4 Br (2 at 2.63, 1 at 2.78 and 1 at 2.86 Å) [AgBr₄, with angles of 99 to 138°]", "Pb": "6 Br (2 at 2.99, 2 at 3.06 and 2 at 3.11 Å) [PbBr₆ octahedron, angles 78 to 102°]", "Np": "6 Br (2 at 2.75, 2 at 2.77 and 2 at 2.84 Å) [NpBr₆ octahedron]", "Br1": "1 Np at 2.84 Å, 1 Ag at 2.86 Å and 1 Pb at 3.11 Å", "Br2": "1 Np at 2.77 Å and 1 Pb at 3.06 Å", "Br3": "1 Ag at 2.63 Å and 1 Np at 2.75 Å", "Br4": "2 Ag at 2.63 and 2.78 Å and 1 Pb at 2.99 Å"}, "shortest_distances_of_other_pairs_Å": {"Ag–Ag": 3.51}, "lowest_mixture_of_other_formulas": [{"formula": "Ag2NpBr6", "space_group": "R-3", "share_of_atoms": 0.75, "formation_energy_eV_per_atom": -1.106, "structure_is_from": "Alexandria"}, {"formula": "PbBr2", "space_group": "C2/c", "share_of_atoms": 0.25, "formation_energy_eV_per_atom": -1.07, "structure_is_from": "our own calculations"}], "energy_above_that_mixture_meV_per_atom": 18}, "notes_on_the_results": {"notes": ["Another state ties with parallel spins, which are shown by convention.", "Through its 4 Br, Ag shares an edge with 1 Ag, and corners with 3 Pb and 2 Np. Through its 6 Br, Pb shares edges with 2 Np, and corners with 6 Ag. Through its 6 Br, Np shares edges with 2 Pb, and corners with 4 Ag.", "The formation energy is relative to fcc Ag, fcc Pb, Np's fitted energy and solid Br₂.", "The PbBr₂ in the mixture lies 8 meV per atom below a measured form, which is in space group Pnma (COD 9009196).", "The magnetic order is undecided, since the lowest states are too close to rank with confidence.", "The gap depends on the order: in r²SCAN+U and on the same k-points, another state, with opposed spins and no net moment, has a gap that is 0.05 eV wider.", "Occupations of the f shells' natural orbitals, out of 1 for each spin, with U = 1 eV on Np: Np, majority 1.00 × 3, 0.20, 0.17, 0.14, 0.00 and minority 0.10 × 2, 0.08, 0.03, 0.02 × 2, 0.00. These 5f orbitals are found without spin–orbit coupling, which would mix them, so the real states are combinations of them.", "The electrons with a U may settle in several states, and this is the lowest that a search found in this cell.", "The band gap is indirect, from the zone-boundary point k = (0.5, 0, −0.5) to the zone-boundary point k = (0.5, 0, 0). Both edges of the gap belong to the majority spin. The least direct gap within one spin lies at the zone-boundary point k = (0.5, 0, −0.5). Here k is in the reciprocal axes of the conventional cell.", "Spin–orbit coupling changes the gap by at most a third, and on average narrows the direct gaps by under a third of the least one, so the bands are taken not to be inverted by it."]}, "run_times": {"relaxation_and_ground_state": ["The learned potential PET-OMat, first guess at the structure, which DFT may not use (12 atoms): 6 s on 4 vCPUs (AMD EPYC).", "r²SCAN+U single point, 4 runs (12 atoms, spin-polarised): from 26 s (18 k-points, light settings) to 6.3 min (24 k-points) on 4 vCPUs (Intel Xeon), summing to 9.6 min.", "r²SCAN+U single point, 15 runs (spin-polarised): from 24 s (12 atoms, 60 k-points, light settings) to 4.6 min (24 atoms, 60 k-points) on 16 vCPUs (Intel Xeon), summing to 22 min.", "r²SCAN+U search for the lowest filling of the orbitals, 2 runs (12 atoms, 8 k-points, spin-polarised, light settings): 35 s to 5.8 min each on 4 vCPUs (Intel Xeon).", "r²SCAN+U relaxation, 2 runs (12 atoms, spin-polarised): 1.8 min (48 k-points, 2 steps) and 5.0 min (24 k-points, 14 steps) on 16 vCPUs (Intel Xeon).", "r²SCAN+U single point with band energies, 3 runs (12 atoms, spin-polarised): from 55 s (36 k-points, bands at 16 k-points) to 2.6 min (120 k-points, bands at 195 k-points) on 16 vCPUs (Intel Xeon), summing to 5.8 min.", "r²SCAN+U+SOC single point with band energies, 2 runs (12 atoms, 36 k-points): 2.6 min (bands at 16 k-points) and 16 min (with a search for the band edges over many further k-points) on 16 vCPUs.", "Together these used 15 vCPU-hours."]}}